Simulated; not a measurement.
{"formula": "Mg2Ga2Sn", "space_group": "P4/mbm", "property": "plasma frequency and Fermi velocity", "method": {"name": "r²SCAN", "program": "The DFT code and BoltzTraP2 26.3.1", "known_error": "In our tests on 28 metals, its plasma frequencies missed the measured ones by 13% in the median and were mostly too high, most of all in the magnets Fe and FeSn, at 1.7 and 2.6 times the measured."}, "notes": ["BoltzTraP2 interpolated the bands from 1665 irreducible k-points. The sums over the Fermi surface are at 300 K, without spin–orbit coupling. The plasma frequency is Drude's, unscreened. All electrons are taken to have one mean free path λ, which isn't calculated. Correlations that make electrons heavier are left out.", "The remaining notes are on the crystal's structure and ground state.", "r²SCAN puts grey tin, the reference for Sn, about 0.1 eV per atom too far below white tin, the metal (against the real difference in Mehl et al., arXiv:2010.07168). So a metal's formation energy can be about 0.1 eV too high for each Sn atom, as our fit to measured intermetallics also finds, with a wide scatter. That changes its energy above the hull only where elemental Sn is a competing phase."], "structure": {"cell": {"a": 7.984, "c": 3.198}, "sites": [["Mg", "4g", 0.181, 0.681, 0], ["Ga", "4h", 0.3835, 0.8835, 0.5], ["Sn", "2b", 0, 0, 0.5]], "relaxed_in": "r²SCAN", "starting_structure": "a calculated one from the Alexandria database"}, "values": {"plasma_frequency_eV": 7.89, "rms_fermi_velocity_1e5_m_per_s": 11.9, "resistivity_times_mean_free_path_1e-16_ohm_m2": 9.86, "lowest_plasma_frequency_eV": 7.46, "highest_plasma_frequency_eV": 8.69, "resistivity_times_mean_free_path_along_best_axis_1e-16_ohm_m2": 8.57, "resistivity_times_mean_free_path_along_worst_axis_1e-16_ohm_m2": 10.7}, "ground_state": {"method": "r²SCAN", "program": "dft", "energy_above_hull_meV_per_atom": 116, "magnetic_order": "none"}, "notes_on_the_results": {"notes": ["The plasma frequency is 7.46 eV in the ab plane and 8.69 along c, with a root mean square of 7.89. On their own k-mesh, these sums have 0.34 states per eV and atom at the Fermi level.", "The resistivity times λ is 10.7 × 10⁻¹⁶ Ω m² in the ab plane and 8.57 along c, with a harmonic mean of 9.86."]}, "run_times": {"this_property": ["r²SCAN single point with band energies (10 atoms, 216 k-points, bands at 51 k-points): 17 s on 4 vCPUs (AMD EPYC).", "r²SCAN single point with band energies, 8 runs (10 atoms, 216 k-points): from 8 s (bands at 120 k-points) to 31 s (bands at 1,665 k-points) on 16 vCPUs (AMD EPYC), summing to 2.4 min.", "BoltzTraP2, band interpolation and Boltzmann transport, 5 runs (10 atoms, 8 bands): from 12 s (51 irreducible k-points) to 28 s (1,665 irreducible k-points) on 4 vCPUs (AMD EPYC), summing to 91 s.", "Together these used 45 vCPU-minutes."]}}